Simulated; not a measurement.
{"formula": "Sr2InSbO6", "space_group": "Fm-3m", "property": "orbital make-up of the electronic states", "method": {"name": "r²SCAN, with Löwdin's projections of the states", "program": "our DFT code", "known_error": "In our tests on 61 crystals, our DFT code and VASP agreed within 0.05 eV on a centre and 1 point on a share nine times in ten, but another choice of orbitals often changes a share by 10 to 60% of itself, and typically moves a centre by 0.1 eV, or by 0.3 for an early metal's d and 0.7 for a metal's p."}, "notes": ["Our DFT code projects the states on free atoms' orbitals, made orthogonal by Löwdin's method, and our own script averages over energy, so counts and shares are approximate.", "A shell's centre is the mean energy of the middle 80% of its filled states, over all its element's atoms, and its marks are the means around their 10% and 90% points. Its count includes its share of the bonds, so a formally empty shell has one too.", "What a shell has below the lowest energy that is counted, as in the 2s bands of N, O and F, is left out, so its count can be short.", "Energies are from the valence-band top, and states are counted down to −12 eV, or −17 for In 5s and Sb 5s. A shell may have gaps between its marks, so its centre is a mean and needn't be a level. Weight in a distant band can pull a mark far out, and the centre too.", "The shares of the highest filled and the lowest empty state are means over any states that are degenerate with them. Those within 0.3 eV can differ, since a flatter band nearby can outweigh that state.", "The rest of the states lies in shells that aren't named, such as most elements' outer s, or in no orbital, as between the atoms. Most metals' empty p shells aren't projected on, so their neighbours' counts and shares take in part of that weight.", "The empty d shell of Sr is projected on for the shares, and not for the counts.", "The d shell of Sr is wide enough to take in part of the neighbours' states, so its weight in the filled states can be too high.", "These states are calculated without spin–orbit coupling, which would split In 5p and Sb 5p.", "The remaining notes are on the crystal's structure and ground state.", "The gap of an oxide of Zn, Cd, In or tetravalent Sn in r²SCAN is often half the real one."], "caution": "The crystal's structure or ground state is in some doubt; see the notes after the results.", "structure": {"cell": {"a": 8.146}, "sites": [["Sr", "8c", 0.25, 0.25, 0.25], ["In", "4a", 0, 0, 0], ["Sb", "4b", 0.5, 0.5, 0.5], ["O", "24e", 0.259, 0, 0]], "relaxed_in": "r²SCAN", "starting_structure": "a calculated one from the Materials Project"}, "values": {"filled_shells": {"In 5s": {"electrons_per_atom": 0.4, "centre_eV": -5.84, "lower_mark_eV": -8.3, "upper_mark_eV": -2.9}, "In 5p": {"electrons_per_atom": 0.7, "centre_eV": -3.56, "lower_mark_eV": -6.1, "upper_mark_eV": -1.6}, "Sb 5s": {"electrons_per_atom": 0.6, "centre_eV": -7.76, "lower_mark_eV": -10.1, "upper_mark_eV": -6.1}, "Sb 5p": {"electrons_per_atom": 1.0, "centre_eV": -4.42, "lower_mark_eV": -5.9, "upper_mark_eV": -2.5}, "O 2p": {"electrons_per_atom": 5.2, "centre_eV": -1.89, "lower_mark_eV": -4.9, "upper_mark_eV": -0.5}}, "shares_within_0.3_eV_of_the_valence_band_top_percent": {"O 2p": 97, "Sr 4d": 1, "the rest": 1}, "shares_within_0.3_eV_of_the_conduction_band_bottom_percent": {"In 5s": 32, "Sb 5s": 27, "O 2p": 7, "the rest": 33}, "shares_of_the_highest_filled_state_percent": {"O 2p": 99, "the rest": 1}, "shares_of_the_lowest_empty_state_percent": {"In 5s": 33, "Sb 5s": 28, "O 2p": 3, "the rest": 36}}, "ground_state": {"method": "r²SCAN", "program": "our DFT code", "energy_above_hull_meV_per_atom": 40, "magnetic_order": "none"}, "notes_on_the_results": {"notes": ["The remaining notes are on the crystal's structure and ground state.", "The crystal lies 40 meV per atom above another structure of this formula, one from the Materials Project in space group P2_1/c."]}, "run_times": {"this_property": ["Our DFT code, r²SCAN single point with density of states, 2 runs (10 atoms, 6×6×6 k-mesh, 12×12×12 k-mesh for the density of states): 6 to 13 s each on 16 vCPUs (Intel Xeon).", "Of these, the runs added for the analysis of the shells (methods run: r²SCAN) used 96 vCPU-seconds.", "Of these, the runs added for the analysis of the band edges (methods run: r²SCAN) used 3.5 vCPU-minutes.", "A calculation may also rest on runs that weren't added for it."]}}